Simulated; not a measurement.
{"formula": "CsHoCdTe3", "space_group": "Cmcm", "property": "self-trapping of a carrier as a small polaron", "of": {"carrier": "hole"}, "method": {"name": "r²SCAN+rVV10 supercell at one k-point, searched from several distortions in PBEsol, with the carrier's self-interaction avoided by taking its energy from an orbital of the distorted, neutral cell and its forces from a run with a twentieth of it, and corrected for the cell's size", "program": "VASP 6.6.1, with our DFT code for the permittivities, and pydefect 0.10.1 for the correction", "known_error": "In 34 cases in oxides and halides, of which only three were free holes, it agreed with measurement on whether a carrier traps itself."}, "notes": ["The values leave out spin–orbit coupling.", "The remaining notes are on the crystal's structure and ground state.", "Ho is calculated as trivalent, with its 4f electrons held in the core, so their moment and levels are left out. Its PAW file is pslibrary's, regenerated with an added f projector that was set by agreement with VASP.", "The gap in r²SCAN+rVV10 is typically 20 to 30% too narrow, by our tests.", "With spin–orbit coupling a gap in r²SCAN+rVV10 is usually too narrow, so it needn't be nearer the real one than the gap without.", "The ground state's values with spin–orbit coupling are our DFT code's without it, plus the changes that VASP finds in r²SCAN, since our DFT code can't add it with our PAW files that hold 4f electrons in the core."], "caution": "The crystal's structure or ground state is in some doubt; see the notes after the results.", "structure": {"cell": {"a": 4.476, "b": 16.729, "c": 11.731}, "sites": [["Cs", "4c", 0, 0.2512, 0.25], ["Ho", "4a", 0, 0, 0], ["Cd", "4c", 0, 0.5414, 0.25], ["Te", "4c", 0, 0.936, 0.25], ["Te", "8f", 0, 0.3758, 0.5442]], "relaxed_in": "r²SCAN+rVV10", "starting_structure": "a measured one from the Crystallography Open Database"}, "values": {"trapping_energy_eV": 0.0}, "ground_state": {"method": "r²SCAN+rVV10", "program": "our DFT code", "energy_above_hull_meV_per_atom": 0, "magnetic_order_without_4f_moments": "none"}, "notes_on_the_results": {"notes": ["The supercell has 48 atoms, and its images lie 10.7 Å apart. In that cell, at one mean-value k-point, away from Γ, VASP relaxed five starting distortions with PBEsol, and then with r²SCAN+rVV10 the lowest that stayed localised and the likeliest that didn't. In r²SCAN+rVV10, at that k-point, the undistorted cell's highest filled orbital is 87% on Te and 9% on Ho, counting only what lies within spheres about the atoms. The hole's level is the energy of the highest filled orbital of the distorted, neutral cell.", "A localised hole is only metastable, and costs 0.24 eV more than a free one at the valence-band top. So the trapping energy is given as 0. Its level lies 0.49 eV above that edge, and the distortion costs 0.73 eV.", "The carrier is shared by two Te, which close from 4.30 to 3.68 Å and hold 36% of its orbital each.", "These energies already include pydefect's correction for the cell's small size, mostly for the ions' polarisation beyond it. It lowers the hole's energy by 0.14 eV and deepens its level by 0.27 eV, but those parts depend on the supercell, and only the totals belong to the crystal. The correction uses a high-frequency permittivity of 4.8 to 6.8 by axis, and a static permittivity of 7.3 to 14.3 by axis.", "A starting distortion around a single atom was calculated for Te, and for no other element. The 4f shell of Ho is frozen, so the hole can't go into it here. If it does in the real crystal, it is trapped more deeply.", "The remaining notes are on the crystal's structure and ground state.", "The ground state's band edges weren't searched for again with spin–orbit coupling, so its gap with that may be too wide."]}, "run_times": {"this_property": ["Our DFT code, r²SCAN single point, 2 runs (12 atoms): 14 s (24 k-points) and 29 s (120 k-points) on 4 vCPUs (Intel Xeon).", "Our DFT code, r²SCAN single point with band energies (12 atoms, 24 k-points, bands at 48 k-points): 6 s on 16 vCPUs (AMD EPYC).", "Our DFT code, r²SCAN single point with band energies (12 atoms, 24 k-points, bands at 8 k-points): 20 s on 4 vCPUs (Intel Xeon).", "Our DFT code, r²SCAN DFPT Γ-point phonons, permittivity and Born charges with their ground state (12 atoms, 48 k-points, 256-point k-mesh for the field's response in a reduced basis): 9.7 min on 16 vCPUs (AMD EPYC).", "pydefect, finite-size charge corrections, 2 runs: 2 s each on 4 vCPUs (AMD EPYC)."]}}